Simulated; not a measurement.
{"formula": "PdPt4S8", "space_group": "R-3m", "property": "optical response and colour of a metal", "method": {"name": "r²SCAN", "program": "dft", "known_error": "In our tests on 21 metals, its reflectance near 633 nm missed the measured one by 4 percentage points in the median, but by 19 to 28 in copper, TiN and AuAl₂, and in an earlier test by 38 in VN."}, "notes": ["The spectrum is that of independent particles, without local fields or spin–orbit coupling. The free electrons' damping isn't calculated, but taken as 0.1 eV. The transitions between bands are smeared by 0.1 eV, and their lifetimes, which would smooth peaks and dips, are left out.", "A reflectance is a flat surface's at normal incidence, and the colour is that of its mirror reflection in daylight. They and ε are means over polarisations. The film is free-standing and has that mean ε, and the sunlight is AM1.5G. The sphere is far smaller than the wavelength, and a value for a range is a mean over photon energy. The dip is the lowest clear local minimum from 390 to 750 nm, and its place is only rough.", "The lowest plasmon is taken as the first energy at which ε₁ rises through zero with an ε₂ under 2, or under 5 if that zero is sharp. The strongest peak of energy loss can lie far higher. Over 8 eV ε₁ often grazes zero, so the plasmon can be many eV wide, and another zero could have counted. Its energy hasn't been tested against measurement."], "structure": {"cell": {"a": 7.091, "c": 17.596}, "sites": [["Pd", "3a", 0, 0, 0], ["Pt", "3b", 0, 0, 0.5], ["Pt", "9d", 0.5, 0, 0.5], ["S", "6c", 0, 0, 0.2375], ["S", "18h", 0.1608, 0.8392, 0.0943]], "relaxed_in": "r²SCAN", "starting_structure": "a calculated one from the Alexandria database"}, "values": {"unscreened_plasma_energy_of_free_electrons_eV": 2.65, "least_unscreened_plasma_energy_over_polarisations_eV": 1.88, "polarisation_of_plasmon_and_onset": "across c", "lowest_plasmon_eV": 20.89, "interband_onset_eV": null, "reflectance_percent": {"450 nm": 42, "550 nm": 41, "633 nm": 38, "650 nm": 38}, "permittivity_at_633_nm": {"ε1": 7.9, "ε2": 11}, "dip_in_reflectance": {"wavelength_nm": 720, "reflectance_percent": 35}, "interband_ε2": {"0.5 eV": 18, "0.75 eV": 18, "1 eV": 22, "1.25 eV": 16, "1.5 eV": 12, "2 eV": 11, "3 eV": 13, "5 eV": 4.4}, "colour_CIELAB": {"L*": 70, "a*": -1, "b*": -2, "C*": 2}, "sunlight_absorbed_by_an_opaque_piece_percent": 57, "daylight_through_a_10_nm_film_percent": 35, "width_of_hyperbolic_range_eV": 0.0, "absorption_of_a_small_sphere_in_water_um2_per_um3": {"400 to 700 nm": 14, "700 to 1350 nm": 7.8}, "mean_interband_ε2_from_800_to_2500_nm": 18}, "ground_state": {"method": "r²SCAN", "program": "dft", "energy_above_hull_meV_per_atom": 89, "magnetic_order": "none"}, "notes_on_the_results": {"notes": ["The free electrons' plasma energy is 2.65 eV (3.0 across c and 1.9 along c). The plasmon is given for light polarised across c, where the crystal conducts best. That polarisation's ε₁ first rises through zero at 0.75 eV, but with an ε₂ of 18 that is too damped to count as a plasmon. The lowest zero that is sharp, or has little loss, is the plasmon at 20.89 eV.", "Up to 8 eV, the mean ε₂ of the transitions between bands has local peaks of 22 at 1.0 eV, 14 at 2.8 eV and 7.4 at 7.4 eV. For light polarised across c, the ε₂ of the transitions between bands is already over 1 at 0.3 eV, the lowest energy that is looked at, so no onset is given. A clear window, in which it stays under 1 just above the plasmon, is looked for only where the plasmon lies under 5 eV.", "Between 0.5 and 5 eV, a small sphere of it in water absorbs with its most prominent peak at 1.61 eV, where its cross-section for each volume is 11 μm² per μm³ and ε is 0.31 + 10i for the polarisation that absorbs most. By 5 eV that cross-section has risen further, to 61. The sphere's plasmon needs ε₁ near −3.5 and a small ε₂.", "From 4.34 eV to 5.25 eV, ε₁ is negative for one polarisation and positive for another, and that is the widest of several such stretches. But to count as hyperbolic it has to be larger in size than ε₂ in both, and no such range is 0.05 eV wide. Within that stretch it comes nearest at 4.96 eV, where ε is −1.2 + 5.8i across c and 3.7 + 2.0i along c."]}, "run_times": {"this_property": ["r²SCAN single point with independent-particle optics (13 atoms, 6×6×6 k-mesh, 169 bands, k·p interpolation between the k-points): 1.9 min on 4 vCPUs (AMD EPYC)."]}}